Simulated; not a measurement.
{"material": "amorphous Si₅₂B₃₄Mg₁₄ oxide", "family": "silicate glasses and oxynitrides", "design": {"base": "Si", "second": "B", "second_percent": 34, "third": "Mg", "third_percent": 14, "fourth": null, "fourth_percent": 0, "nitrogen": 0}, "nominal_atomic_percent": {"B": 12.64, "Mg": 5.2, "O": 62.83, "Si": 19.33}, "method": "One cell of this glass, which learned potentials quenched from the melt and DFT then relaxed. One cell's values scatter about the glass's. Springs kept the hot anions from pairing. So fast a quench leaves more disorder than a real glass has, and the composition may really crystallise or unmix. VASP then calculated the cells in r²SCAN+rVV10 at one k-point, without spin. A cell counts as relaxed if no force is over 0.15 eV/Å. A learned potential proposes how the ions follow a strain or a field, and directions in which it slides are pinned. That can leave one cell's modulus a fifth too high. The moduli are Voigt's averages, an upper bound. Neighbours are counted within 1.32 times the cation's usual distance to its three nearest anions, and their means are over the cations. The mean bond length averages each kind of bond's median. The formation energy is from the elements' crystals and molecules, whose runs had their own cutoff and k-meshes, with no correction. The electrons' responses are plain r²SCAN's. The spectrum is of independent electrons on a finer mesh, with the empty bands raised by HSE06's shift. Tauc's line is fitted where α is 30,000 to 200,000 per cm, and no gap is given where it ends well below the cells' lowest transitions. The index is at 633 nm, from ε∞ in a finite field, with that spectrum's dispersion.", "check_against_measurements": {"summary": "Against measurements on dense films and bulk glasses of oxides and oxynitrides, this method's mean error, and its root-mean-square error in a change, were: density 1% low and 5% (45 cases); Young's modulus 18% low and 21% (29 cases); index 1% high and 3% (34 cases); dielectric constant κ 3% low and 37% (76 cases); Tauc gap 13% low and 23% (31 cases, and 1 with no value). Over amorphous materials of all sorts, they were 1% high and 2% for 50 bond lengths, and 1% high and 13% for 53 coordination numbers. No formation energy or thermal conductivity was compared.", "properties": {"density": {"bar": "met", "least_change_taken_as_resolved": "12%"}, "Young's modulus": {"bar": "missed, with an error in a change of 21% (23% among films), against a bar of 11% and 64% for predicting no change", "least_change_taken_as_resolved": "26%"}, "refractive index": {"bar": "missed, with an error in a change of 4.1% among films, against a bar of 3.5% and 19% for predicting no change", "least_change_taken_as_resolved": "7%"}, "dielectric constant κ": {"bar": "missed, with an error in a change of 37% (45% among films), against a bar of 15% and 90% for predicting no change", "least_change_taken_as_resolved": "57%"}, "Tauc gap": {"bar": "missed, with an error in a change of 23%, against a bar of 9% and 39% for predicting no change", "least_change_taken_as_resolved": "26%"}, "mean bond length": {"bar": "missed, with an error in a change of 2.7% among films, against a bar of 2% and 22% for predicting no change", "least_change_taken_as_resolved": "4%"}, "mean coordination number": {"bar": "missed, with an error in a change of 13% (15% among films), against a bar of 10% and 69% for predicting no change", "least_change_taken_as_resolved": "17%"}}}, "atoms_in_the_cell": {"B": 12, "Mg": 5, "O": 61, "Si": 19}, "density_g_per_cm3": 2.408, "youngs_modulus_gpa": 68.077, "mean_coordination": 3.833, "mean_bond_length_angstrom": 1.638, "formation_energy_ev_per_atom": -2.821, "bulk_modulus_gpa": 46.939, "shear_modulus_gpa": 27.051, "failures": [], "structure_from_the_learned_potential": {"cubic_cell_side_angstrom": 10.679, "positions_angstrom": {"B": [[1.362, 0.342, 4.283], [9.618, 0.889, 1.8], [0.689, 5.034, 8.215], [10.075, 3.792, 4.027], [8.841, 8.006, 6.957], [5.187, 4.474, 7.707], [1.042, 1.546, 9.295], [9.664, 2.17, 10.348], [6.873, 1.252, 6.355], [2.126, 6.185, 4.999], [4.773, 0.27, 1.866], [5.237, 7.864, 6.745]], "Mg": [[9.716, 5.627, 6.522], [0.531, 9.042, 5.517], [1.706, 9.836, 1.782], [0.904, 2.492, 1.614], [0.83, 9.527, 9.335]], "O": [[6.462, 4.951, 7.543], [3.083, 8.026, 1.833], [4.344, 1.069, 2.957], [5.446, 7.753, 0.561], [0.096, 4.047, 2.762], [4.598, 3.693, 6.76], [1.322, 8.492, 0.19], [9.815, 10.277, 9.572], [1.852, 1.462, 3.705], [5.724, 0.581, 6.668], [5.07, 7.2, 3.127], [7.348, 0.383, 8.998], [5.4, 6.993, 5.685], [7.647, 8.794, 10.078], [8.47, 9.154, 7.58], [8.764, 0.544, 2.833], [9.884, 6.595, 2.895], [1.145, 6.062, 1.3], [3.115, 0.589, 6.85], [8.967, 2.45, 9.258], [6.463, 2.753, 9.77], [0.855, 0.474, 5.608], [0.778, 1.559, 7.982], [8.292, 6.749, 7.406], [0.396, 2.287, 10.267], [1.718, 6.009, 3.739], [4.028, 2.194, 10.222], [2.845, 5.274, 5.693], [0.595, 6.433, 7.814], [7.517, 6.848, 4.074], [10.054, 4.793, 4.866], [5.862, 7.564, 7.922], [3.118, 6.911, 7.988], [1.305, 9.782, 3.783], [7.579, 0.941, 5.219], [1.819, 7.366, 5.657], [4.497, 9.009, 6.665], [3.143, 6.393, 10.482], [1.875, 4.688, 8.853], [5.809, 4.888, 3.914], [5.711, 0.957, 0.986], [10.352, 4.326, 7.85], [2.065, 2.88, 6.229], [7.12, 6.282, 9.809], [0.229, 0.542, 1.679], [9.138, 1.888, 0.908], [7.341, 2.222, 7.211], [7.045, 2.598, 3.344], [2.705, 2.96, 1.857], [7.857, 4.881, 2.332], [4.526, 4.876, 8.839], [5.628, 3.631, 1.434], [4.358, 10.505, 8.962], [9.545, 2.544, 4.186], [3.789, 3.161, 4.315], [1.961, 0.589, 9.722], [9.726, 7.867, 5.979], [5.202, 9.678, 2.328], [1.313, 8.957, 7.539], [3.478, 10.638, 0.935], [7.857, 7.34, 1.487]], "Si": [[7.492, 1.971, 8.811], [3.151, 5.669, 9.061], [6.54, 3.993, 2.742], [5.47, 2.422, 0.335], [3.574, 0.642, 10.144], [4.725, 8.215, 1.942], [3.346, 3.73, 5.73], [8.213, 1.648, 3.907], [1.764, 7.45, 7.319], [6.997, 7.555, 0.151], [0.514, 5.667, 2.73], [5.937, 6.482, 4.25], [6.916, 6.361, 8.216], [2.139, 7.22, 0.743], [1.723, 1.38, 6.678], [8.381, 9.825, 9.087], [3.238, 2.204, 3.127], [4.463, 10.505, 7.323], [8.299, 6.409, 2.71]]}}, "structure_relaxed_by_dft": {"cubic_cell_side_angstrom": 10.669, "positions_angstrom": {"B": [[1.358, 0.356, 4.268], [9.597, 0.876, 1.795], [0.687, 5.018, 8.202], [10.062, 3.77, 4.032], [8.841, 8.017, 6.949], [5.2, 4.454, 7.708], [1.028, 1.555, 9.287], [9.643, 2.172, 10.336], [6.85, 1.241, 6.34], [2.161, 6.186, 4.991], [4.77, 0.273, 1.864], [5.219, 7.848, 6.749]], "Mg": [[9.719, 5.642, 6.515], [0.555, 9.041, 5.511], [1.706, 9.823, 1.777], [0.906, 2.486, 1.616], [0.824, 9.515, 9.329]], "O": [[6.474, 4.941, 7.548], [3.079, 8.016, 1.841], [4.331, 1.066, 2.954], [5.445, 7.737, 0.561], [0.102, 4.027, 2.764], [4.611, 3.674, 6.757], [1.326, 8.477, 0.185], [9.808, 10.297, 9.562], [1.841, 1.479, 3.683], [5.7, 0.574, 6.656], [5.073, 7.193, 3.13], [7.33, 0.393, 8.993], [5.375, 6.97, 5.693], [7.647, 8.795, 10.074], [8.462, 9.161, 7.577], [8.738, 0.526, 2.823], [9.878, 6.574, 2.906], [1.144, 6.053, 1.309], [3.096, 0.596, 6.839], [8.946, 2.457, 9.244], [6.439, 2.767, 9.743], [0.845, 0.49, 5.596], [0.768, 1.58, 7.972], [8.295, 6.755, 7.399], [0.39, 2.296, 10.267], [1.719, 5.989, 3.745], [4.01, 2.196, 10.2], [2.89, 5.279, 5.682], [0.616, 6.414, 7.766], [7.511, 6.839, 4.092], [10.048, 4.77, 4.876], [5.865, 7.555, 7.919], [3.133, 6.891, 7.988], [1.315, 9.776, 3.777], [7.562, 0.921, 5.21], [1.861, 7.376, 5.645], [4.468, 8.989, 6.667], [3.146, 6.37, 10.487], [1.874, 4.677, 8.849], [5.8, 4.88, 3.919], [5.7, 0.975, 0.982], [10.325, 4.322, 7.848], [2.069, 2.892, 6.216], [7.138, 6.277, 9.809], [0.227, 0.538, 1.683], [9.111, 1.877, 0.901], [7.313, 2.221, 7.193], [7.028, 2.592, 3.34], [2.708, 2.971, 1.835], [7.849, 4.879, 2.341], [4.53, 4.852, 8.839], [5.617, 3.644, 1.428], [4.342, 10.492, 8.948], [9.524, 2.524, 4.169], [3.793, 3.157, 4.304], [1.944, 0.589, 9.705], [9.732, 7.877, 5.971], [5.203, 9.669, 2.319], [1.328, 8.951, 7.539], [3.466, 10.625, 0.931], [7.854, 7.346, 1.503]], "Si": [[7.473, 1.981, 8.792], [3.159, 5.648, 9.064], [6.529, 3.99, 2.741], [5.451, 2.438, 0.325], [3.556, 0.639, 10.127], [4.723, 8.203, 1.943], [3.366, 3.728, 5.723], [8.188, 1.628, 3.897], [1.788, 7.444, 7.307], [7.001, 7.553, 0.158], [0.517, 5.646, 2.737], [5.928, 6.473, 4.261], [6.927, 6.356, 8.215], [2.14, 7.205, 0.75], [1.708, 1.397, 6.668], [8.37, 9.83, 9.082], [3.234, 2.212, 3.112], [4.441, 10.492, 7.309], [8.29, 6.407, 2.723]]}}, "run_times": ["melt and quench on the learned potential PET-MAD-S 1.6 (with VASP's single points, to correct its pressure), 6 runs (97 to 102 atoms): 6,387 to 7,023 s each on 4 vCPUs (AMD EPYC).", "r²SCAN+rVV10 relaxation in VASP, 6 runs (97 to 102 atoms): 212 to 737 s each on 16 vCPUs (AMD EPYC, Intel Xeon).", "r²SCAN response to a field in VASP, 4 runs (97 to 102 atoms): 630 to 1,259 s each on 16 vCPUs (AMD EPYC, Intel Xeon).", "r²SCAN+rVV10 force constants in VASP, 4 runs (97 to 102 atoms): 405 to 992 s each on 16 vCPUs (AMD EPYC).", "r²SCAN+rVV10 elastic constants in VASP, 6 runs (97 to 102 atoms): 483 to 1,177 s each on 16 vCPUs (AMD EPYC, Intel Xeon).", "HSE06 levels in VASP, 4 runs (97 to 102 atoms): 94 to 163 s each on 16 vCPUs (AMD EPYC, Intel Xeon).", "r²SCAN optical spectrum in VASP, 4 runs (97 to 102 atoms): 259 to 690 s each on 16 vCPUs (AMD EPYC, Intel Xeon).", "r²SCAN response to a field in VASP (again, by damped steps, as the Born charges had missed their sum rule), 2 runs (97 to 102 atoms): 1,918 to 2,398 s each on 16 vCPUs (AMD EPYC)."]}